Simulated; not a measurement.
{"material": "amorphous Hf₆₃Y₃₇ oxide", "family": "amorphous high-κ oxides", "design": {"base": "Hf", "second": "Y", "second_percent": 37, "third": null, "third_percent": 0, "fourth": null, "fourth_percent": 0, "nitrogen": 0}, "nominal_atomic_percent": {"Hf": 22.38, "O": 64.48, "Y": 13.14}, "method": "One cell of this glass, which learned potentials quenched from the melt and DFT then relaxed. One cell's values scatter about the glass's. Springs kept the hot anions from pairing. So fast a quench leaves more disorder than a real glass has, and the composition may really crystallise or unmix. VASP then calculated the cells in r²SCAN+rVV10 at one k-point, without spin. A cell counts as relaxed if no force is over 0.15 eV/Å. A learned potential proposes how the ions follow a strain or a field, and directions in which it slides are pinned. That can leave one cell's modulus a fifth too high. The moduli are Voigt's averages, an upper bound. Neighbours are counted within 1.32 times the cation's usual distance to its three nearest anions, and their means are over the cations. The mean bond length averages each kind of bond's median. The formation energy is from the elements' crystals and molecules, whose runs had their own cutoff and k-meshes, with no correction. The electrons' responses are plain r²SCAN's. The spectrum is of independent electrons on a finer mesh, with the empty bands raised by HSE06's shift. Tauc's line is fitted where α is 30,000 to 200,000 per cm, and no gap is given where it ends well below the cells' lowest transitions. The index is at 633 nm, from ε∞ in a finite field, with that spectrum's dispersion.", "check_against_measurements": {"summary": "Against measurements on dense films and bulk glasses of oxides and oxynitrides, this method's mean error, and its root-mean-square error in a change, were: density 1% low and 5% (45 cases); Young's modulus 18% low and 21% (29 cases); index 1% high and 3% (34 cases); dielectric constant κ 3% low and 37% (76 cases); Tauc gap 13% low and 23% (31 cases, and 1 with no value). Over amorphous materials of all sorts, they were 1% high and 2% for 50 bond lengths, and 1% high and 13% for 53 coordination numbers. No formation energy or thermal conductivity was compared.", "properties": {"density": {"bar": "met", "least_change_taken_as_resolved": "12%"}, "Young's modulus": {"bar": "missed, with an error in a change of 21% (23% among films), against a bar of 11% and 64% for predicting no change", "least_change_taken_as_resolved": "26%"}, "refractive index": {"bar": "missed, with an error in a change of 4.1% among films, against a bar of 3.5% and 19% for predicting no change", "least_change_taken_as_resolved": "7%"}, "dielectric constant κ": {"bar": "missed, with an error in a change of 37% (45% among films), against a bar of 15% and 90% for predicting no change", "least_change_taken_as_resolved": "57%"}, "Tauc gap": {"bar": "missed, with an error in a change of 23%, against a bar of 9% and 39% for predicting no change", "least_change_taken_as_resolved": "26%"}, "mean bond length": {"bar": "missed, with an error in a change of 2.7% among films, against a bar of 2% and 22% for predicting no change", "least_change_taken_as_resolved": "4%"}, "mean coordination number": {"bar": "missed, with an error in a change of 13% (15% among films), against a bar of 10% and 69% for predicting no change", "least_change_taken_as_resolved": "17%"}}}, "atoms_in_the_cell": {"Hf": 22, "O": 65, "Y": 14}, "density_g_per_cm3": 7.719, "youngs_modulus_gpa": 118.721, "mean_coordination": 6.306, "mean_bond_length_angstrom": 2.175, "formation_energy_ev_per_atom": -3.78, "static_dielectric_constant": 18.659, "refractive_index": 2.036, "tauc_gap_ev": 5.392, "bulk_modulus_gpa": 110.949, "shear_modulus_gpa": 44.914, "electronic_dielectric_constant": 4.027, "hse06_gap_between_levels_at_gamma_ev": 5.414, "failures": [], "structure_from_the_learned_potential": {"cubic_cell_side_angstrom": 11.038, "positions_angstrom": {"Hf": [[1.772, 10.41, 6.225], [7.976, 8.702, 8.109], [6.255, 3.907, 4.878], [10.549, 1.794, 5.98], [3.086, 7.937, 0.459], [2.963, 5.096, 6.151], [3.973, 0.407, 10.732], [5.327, 10.346, 8.037], [9.011, 2.45, 8.852], [4.693, 10.33, 4.749], [10.844, 7.334, 9.559], [1.565, 2.154, 1.237], [2.52, 2.327, 4.362], [7.651, 0.271, 10.885], [6.579, 3.36, 0.008], [5.364, 1.284, 2.308], [8.229, 5.498, 7.638], [7.624, 0.673, 5.567], [0.311, 4.53, 7.977], [2.912, 4.963, 10.091], [2.244, 1.755, 8.285], [2.322, 10.364, 2.44]], "O": [[8.906, 1.419, 7.146], [9.89, 5.467, 2.576], [10.778, 7.135, 4.355], [4.429, 10.158, 2.713], [5.696, 3.195, 3.045], [2.249, 1.394, 6.262], [2.576, 3.341, 2.633], [10.734, 2.529, 1.715], [9.592, 4.074, 6.831], [5.789, 8.709, 4.392], [0.264, 2.351, 7.921], [0.607, 11.027, 1.221], [5.792, 0.13, 6.28], [3.749, 9.787, 6.696], [6.334, 5.059, 6.733], [2.53, 3.863, 8.072], [4.888, 2.286, 0.414], [8.255, 4.207, 0.68], [5.742, 10.826, 0.605], [4.062, 9.751, 9.428], [8.24, 9.922, 6.432], [5.686, 5.716, 3.995], [8.157, 7.258, 6.473], [1.348, 5.92, 9.155], [1.151, 8.494, 6.485], [8.492, 10.172, 1.227], [10.922, 10.889, 5.896], [2.604, 9.711, 4.447], [7.033, 1.861, 9.529], [1.59, 3.763, 11.03], [9.827, 9.024, 9.059], [2.81, 5.676, 4.231], [3.286, 1.009, 1.6], [2.97, 5.892, 0.879], [4.176, 1.212, 4.123], [10.031, 9.607, 3.541], [7.521, 4.071, 8.929], [2.866, 9.93, 0.505], [10.147, 3.973, 9.558], [6.652, 0.22, 3.705], [4.284, 1.286, 8.66], [8.107, 4.5, 4.444], [9.527, 0.938, 10.094], [0.628, 3.14, 4.943], [5.855, 5.112, 0.967], [1.421, 8.471, 9.964], [3.748, 6.92, 9.712], [1.016, 5.421, 6.27], [1.395, 0.934, 3.45], [10.382, 6.775, 0.283], [1.902, 8.253, 2.239], [9.205, 1.465, 4.488], [4.886, 4.435, 9.634], [7.076, 10.182, 9.192], [5.935, 8.474, 7.63], [5.05, 7.918, 0.849], [2.019, 1.275, 10.288], [10.111, 6.259, 8.035], [7.87, 7.493, 2.285], [6.74, 2.434, 6.137], [4.096, 3.564, 5.565], [7.664, 6.906, 9.118], [3.761, 6.806, 6.632], [7.302, 1.764, 1.217], [1.604, 10.797, 8.226]], "Y": [[1.848, 7.566, 4.423], [5.833, 6.528, 10.33], [2.884, 8.231, 8.166], [9.966, 8.85, 5.533], [10.315, 4.929, 4.641], [0.384, 10.592, 10.094], [9.84, 0.532, 2.513], [6.427, 9.144, 2.224], [7.609, 5.374, 2.457], [4.132, 4.933, 2.528], [10.39, 4.464, 0.682], [5.661, 3.115, 7.973], [5.923, 7.129, 5.797], [10.002, 7.757, 2.269]]}}, "structure_relaxed_by_dft": {"cubic_cell_side_angstrom": 11.014, "positions_angstrom": {"Hf": [[1.756, 10.404, 6.21], [7.949, 8.677, 8.082], [6.235, 3.911, 4.865], [10.513, 1.815, 5.972], [3.072, 7.938, 0.431], [2.954, 5.079, 6.133], [3.966, 0.406, 10.716], [5.303, 10.317, 8.036], [9.007, 2.438, 8.834], [4.677, 10.318, 4.759], [10.815, 7.312, 9.519], [1.563, 2.144, 1.238], [2.519, 2.335, 4.359], [7.637, 0.259, 10.854], [6.566, 3.347, 11.013], [5.35, 1.274, 2.31], [8.213, 5.472, 7.607], [7.611, 0.667, 5.553], [0.318, 4.512, 7.953], [2.912, 4.955, 10.056], [2.238, 1.747, 8.275], [2.31, 10.337, 2.449]], "O": [[8.875, 1.398, 7.138], [9.871, 5.466, 2.566], [10.76, 7.129, 4.349], [4.417, 10.144, 2.718], [5.692, 3.191, 3.034], [2.252, 1.397, 6.258], [2.584, 3.327, 2.613], [10.708, 2.537, 1.718], [9.583, 4.023, 6.811], [5.775, 8.702, 4.391], [0.257, 2.329, 7.926], [0.607, 0.004, 1.232], [5.786, 0.141, 6.291], [3.743, 9.772, 6.688], [6.308, 5.049, 6.722], [2.514, 3.854, 8.051], [4.871, 2.275, 0.41], [8.245, 4.19, 0.665], [5.728, 10.803, 0.609], [4.042, 9.706, 9.427], [8.208, 9.891, 6.41], [5.658, 5.712, 3.981], [8.143, 7.234, 6.452], [1.343, 5.911, 9.136], [1.136, 8.485, 6.478], [8.483, 10.124, 1.213], [10.886, 10.884, 5.888], [2.598, 9.692, 4.451], [7.018, 1.843, 9.507], [1.602, 3.754, 11.004], [9.81, 9.0, 8.993], [2.781, 5.62, 4.204], [3.284, 1.001, 1.606], [2.956, 5.888, 0.86], [4.169, 1.211, 4.127], [10.022, 9.605, 3.545], [7.516, 4.042, 8.897], [2.84, 9.922, 0.512], [10.135, 3.974, 9.536], [6.642, 0.221, 3.698], [4.274, 1.263, 8.651], [8.092, 4.526, 4.456], [9.51, 0.924, 10.085], [0.657, 3.159, 4.962], [5.847, 5.098, 0.956], [1.419, 8.445, 9.949], [3.739, 6.898, 9.674], [1.016, 5.444, 6.26], [1.397, 0.941, 3.455], [10.339, 6.786, 0.274], [1.912, 8.231, 2.241], [9.183, 1.492, 4.475], [4.884, 4.412, 9.603], [7.053, 10.149, 9.179], [5.908, 8.432, 7.635], [5.039, 7.906, 0.837], [2.014, 1.272, 10.272], [10.091, 6.227, 7.997], [7.842, 7.473, 2.292], [6.741, 2.434, 6.104], [4.103, 3.544, 5.576], [7.665, 6.871, 9.088], [3.722, 6.818, 6.56], [7.288, 1.752, 1.207], [1.619, 10.763, 8.215]], "Y": [[1.859, 7.534, 4.44], [5.826, 6.526, 10.299], [2.862, 8.218, 8.132], [9.953, 8.825, 5.538], [10.299, 4.94, 4.631], [0.395, 10.56, 10.085], [9.801, 0.548, 2.502], [6.406, 9.122, 2.225], [7.595, 5.357, 2.449], [4.118, 4.928, 2.496], [10.378, 4.47, 0.678], [5.653, 3.079, 7.938], [5.911, 7.115, 5.783], [9.974, 7.758, 2.266]]}}, "run_times": ["melt and quench on the learned potential PET-MAD-S 1.6 (with VASP's single points, to correct its pressure), 6 runs (96 to 104 atoms): 3,754 to 8,834 s each on 4 vCPUs (AMD EPYC, Intel Xeon).", "r²SCAN+rVV10 relaxation in VASP, 6 runs (96 to 104 atoms): 282 to 2,022 s each on 16 vCPUs (AMD EPYC, Intel Xeon).", "r²SCAN response to a field in VASP, 4 runs (96 to 104 atoms): 823 to 2,108 s each on 16 vCPUs (AMD EPYC, Intel Xeon).", "r²SCAN+rVV10 force constants in VASP, 4 runs (96 to 104 atoms): 548 to 1,080 s each on 16 vCPUs (AMD EPYC, Intel Xeon).", "r²SCAN+rVV10 elastic constants in VASP, 6 runs (96 to 104 atoms): 655 to 1,992 s each on 16 vCPUs (AMD EPYC, Intel Xeon).", "HSE06 levels in VASP, 4 runs (96 to 104 atoms): 265 to 337 s each on 16 vCPUs (AMD EPYC, Intel Xeon).", "r²SCAN optical spectrum in VASP, 4 runs (96 to 104 atoms): 811 to 2,467 s each on 16 vCPUs (AMD EPYC)."]}